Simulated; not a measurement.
{"formula": "Zr2Cu2In", "space_group": "P4/mbm", "property": "Bader charges", "method": {"name": "r²SCAN, with Bader's analysis of the density", "program": "our DFT code", "known_error": "In our tests on over 100 crystals, our DFT code's and VASP's mean charges of an element differed by 0.01 e in the median, and by about 0.3 e at most, in perchlorates, where our DFT code's match a calculation with all the electrons."}, "notes": ["A Bader charge is not an oxidation state: in a salt it's usually smaller, and in an alloy it also counts how the atoms share the space.", "Our own script averages the atoms' charges, and gives any maximum of the density on a bond between two like atoms of a non-metal or metalloid to those atoms.", "Electrons between the atoms, as in an electride, count as an atom's unless the density has a maximum there."], "values": {"mean_charges_e": {"Zr": 1.46, "Cu": -1.19, "In": -0.53}, "mean_basin_volumes_Å3": {"Zr": 15.3, "Cu": 17.9, "In": 23.3}}, "structure": {"cell": {"a": 7.119, "c": 3.543}, "sites": [["Zr", "4g", 0.1709, 0.6709, 0], ["Cu", "4h", 0.3773, 0.8773, 0.5], ["In", "2b", 0, 0, 0.5]], "relaxed_in": "r²SCAN", "starting_structure": "a calculated one from the Alexandria database"}, "ground_state": {"method": "r²SCAN", "program": "our DFT code", "energy_above_hull_meV_per_atom": 22, "magnetic_order": "none"}, "notes_on_the_results": {"notes": ["The remaining notes are on the crystal's structure and ground state.", "The crystal lies 22 meV per atom above another structure of this formula, one from OQMD in space group P4_2/mnm."]}, "run_times": {"this_property": ["Our DFT code, r²SCAN single point with Bader charges (10 atoms, 504 k-points): 50 s on 4 vCPUs (Intel Xeon)."]}}